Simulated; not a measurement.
{"formula": "Ca4Au5Si2", "space_group": "P2/m", "property": "electric field gradients and quadrupole couplings", "method": {"name": "r²SCAN", "program": "dft", "known_error": "These runs use's own PAW data, which differ from the ground state's."}, "notes": ["The gradients are for atoms at rest. Vzz is the tensor's principal value of largest size. A coupling is the size of eQVzz/h, for the isotope's tabulated quadrupole moment Q (Stone, IAEA, INDC(NDS)-0833, 2021). A site's number counts its element's sites in the structure's order.", "Spin–orbit coupling is left out, which can move the gradients at and beside Au. In our tests it moved some heavy elements' by next to nothing, and Bi's in Bi₂Se₃ by over half."], "caution": "Some of these results are doubtful; see the notes after them.", "structure": {"cell": {"a": 7.071, "b": 4.156, "c": 8.354, "beta": 88.91}, "sites": [["Ca", "2m", 0.2413, 0, 0.3955], ["Ca", "2m", 0.2807, 0, 0.8728], ["Au", "1b", 0, 0.5, 0], ["Au", "2n", 0.0804, 0.5, 0.6563], ["Au", "2n", 0.3564, 0.5, 0.1399], ["Si", "2n", 0.4323, 0.5, 0.6262]], "relaxed_in": "r²SCAN", "starting_structure": "a calculated one from the Alexandria database"}, "values": {"sites": {"Ca1": {"Vzz_1e21_V_per_m2": -1.29, "asymmetry": 0.98, "isotope": "43Ca", "quadrupole_coupling_size_MHz": 1.28, "highest_NQR_line_MHz": 0.246}, "Ca2": {"Vzz_1e21_V_per_m2": 1.98, "asymmetry": 0.72, "isotope": "43Ca", "quadrupole_coupling_size_MHz": 1.96, "highest_NQR_line_MHz": 0.396}, "Au1": {"Vzz_1e21_V_per_m2": 38.8, "asymmetry": 0.49, "Vzz_axis": "along b", "isotope": "197Au", "quadrupole_coupling_size_MHz": 513, "highest_NQR_line_MHz": 266}, "Au2": {"Vzz_1e21_V_per_m2": 35.3, "asymmetry": 0.37, "Vzz_axis": "along b", "isotope": "197Au", "quadrupole_coupling_size_MHz": 467, "highest_NQR_line_MHz": 239}, "Au3": {"Vzz_1e21_V_per_m2": -36.5, "asymmetry": 0.9, "Vzz_axis": "towards a neighbouring Si", "isotope": "197Au", "quadrupole_coupling_size_MHz": 483, "highest_NQR_line_MHz": 272}, "Si": {"Vzz_1e21_V_per_m2": -1.13, "asymmetry": 0.34}}}, "ground_state": {"method": "r²SCAN", "program": "dft", "energy_above_hull_meV_per_atom": 85, "magnetic_order": "none"}, "notes_on_the_results": {"notes": ["By Löwdin's projections in the DFT code, Au1's d orbitals hold 9.70 electrons, and dxy + dx²−y² − (dxz + dyz)/2 − dz² is −0.04, with z along the axis of Vzz; Au2's d orbitals hold 9.67 electrons, and dxy + dx²−y² − (dxz + dyz)/2 − dz² is −0.02, with z along the axis of Vzz; Au3's d orbitals hold 9.67 electrons, and dxy + dx²−y² − (dxz + dyz)/2 − dz² is +0.07, with z along the axis of Vzz. These counts move charge from anions to cations, so they compare only between sites with like neighbours, and to about 0.03 electron. A positive imbalance makes Vzz more positive, but uneven p orbitals, which aren't counted, often outweigh it.", "The gradient at Au1, Au2 and Au3 is less sure than the known error says. Those of linear gold(I) were 11 to 38% too small, and those of square-planar gold(III) up to 1.9 mm/s off, most of all where the measured one is near zero.", "At Ca1, Ca2 and Si, a coarser mesh of k-points may change the gradient by up to a quarter, or by 0.04 × 10²¹ V/m² where it is small.", "Where the asymmetry is near 1, Vzz's sign and axis say little."]}, "run_times": {"this_property": ["r²SCAN single point with electric field gradients (11 atoms, 756 k-points): 2.1 min on 4 vCPUs (Intel Xeon).", "r²SCAN single point with electric field gradients on a coarser k-mesh as a check (11 atoms, 360 k-points): 52 s on 4 vCPUs (Intel Xeon).", "r²SCAN single point (11 atoms, 360 k-points): 22 s on 16 vCPUs (AMD EPYC).", "Together these used 18 vCPU-minutes."]}}